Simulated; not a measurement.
{"formula": "Sr3NiScO6", "space_group": "C2/c", "property": "magnetic ordering temperature, exchange couplings and magnons", "method": {"name": "r²SCAN+U (U = 2.4 eV on Ni) fit to collinear orders' energies, with a classical Monte Carlo", "program": "The DFT code and UppASD 6.0.2", "known_error": "On oxides and fluorides with a U it was mostly too low, and came within a quarter of the measured ordering temperature for 7 of 9 in our first test but only 1 of 11 in a second, where it gave 0.1 to 2 times the measured one, and it was far too high for a ferromagnetic iodide."}, "notes": ["These values belong to the calculated collinear order, which may well not be the real one, and another order would have others.", "The couplings are from the energies of collinear orders, with the relaxed crystal held. 15 runs were made, in cells of up to 88 atoms. The k-meshes have 24 to 36 points.", "The model leaves out anisotropy, which can hold a collinear order against a small gain.", "The Curie–Weiss temperature is much rougher than an ordering temperature, and can have the wrong sign where couplings compete.", "A coupling's neighbours are the number of such pairs that an atom of its first site has, on average.", "With the same couplings, quantum spins S would have mean-field and Curie–Weiss temperatures (S + 1)/S times as large as these classical ones.", "With a U the couplings and magnons may still be too strong. Classical spins order too low, which can hide that in the temperature.", "The remaining notes are on the crystal's structure and ground state.", "In our tests on oxides, the gap in r²SCAN with a U missed measured ones by 0.5 eV on average, and was about as often too wide as too narrow.", "r²SCAN+U can choose the wrong magnetic order, or give one to a crystal that really has none.", "With a U, an order of the d orbitals can distort a crystal far more than it really does."], "structure": {"cell": {"a": 8.934, "b": 9.643, "c": 6.787, "beta": 93.99}, "sites": [["Sr", "4e", 0, 0.119, 0.25], ["Sr", "8f", 0.1866, 0.4333, 0.3796], ["Ni", "4c", 0.25, 0.25, 0], ["Sc", "4e", 0, 0.7458, 0.25], ["O", "8f", 0.0664, 0.3448, 0.0384], ["O", "8f", 0.1221, 0.0944, 0.9077], ["O", "8f", 0.2169, 0.3211, 0.7038]], "relaxed_in": "r²SCAN+U (U = 2.4 eV on Ni)", "starting_structure": "a calculated one from the Materials Project"}, "values": {"curie_temperature_K": null, "mean_field_temperature_K": null, "curie_weiss_temperature_K": 14, "model_keeps_the_order": false, "magnon_bandwidth_meV": null, "mean_spins_with_what_they_induce_μB": {"Ni": 1.0}, "chief_couplings": [{"pair": "Ni–Ni", "distance_Å": 5.42, "neighbours": 2, "J_meV": 1.39}, {"pair": "Ni–Ni", "distance_Å": 5.79, "neighbours": 2, "J_meV": 0.03}, {"pair": "Ni–Ni", "distance_Å": 5.9, "neighbours": 4, "J_meV": 0.03}, {"pair": "Ni–Ni", "distance_Å": 6.57, "neighbours": 2, "J_meV": 0.28}, {"pair": "Ni–Ni", "distance_Å": 6.57, "neighbours": 2, "J_meV": 0.16}, {"pair": "Ni–Ni", "distance_Å": 6.79, "neighbours": 2, "J_meV": -0.16}]}, "ground_state": {"method": "r²SCAN+U", "program": "dft", "energy_above_hull_meV_per_atom": 0, "magnetic_order": "ferromagnetic"}, "notes_on_the_results": {"notes": ["They are fitted to E = −Σ J e·e over pairs of unit vectors, so a positive J favours parallel spins. There are 7 couplings, out to 8.9 Å, which take in those of longer bonds. Of the couplings, 1 is too small to tell from none, and taken as none. The fit misses the energies by 0.01 meV per spin, where those energies span 3.7 meV per spin.", "All of one atom's couplings add up to: Ni +3.51 meV.", "Cooled in UppASD, the model ends in a spiral with a period of about 27 Å, 0.02 meV per spin below this order. That gain is 1.1% of the cooled state's energy. In that state the Ni–Ni pairs at 6.57 Å that are parallel in this order have a mean cosine of +0.87, and the Ni–Ni pairs at 6.79 Å that are parallel in this order have a mean cosine of +0.17.", "In a classical Monte Carlo (UppASD) the cooled state orders at 6.4 K, against 14 K in mean field. Since that state isn't the collinear order that was calculated, neither of its temperatures is given as a value.", "The remaining notes are on the crystal's structure and ground state.", "The crystal's relaxation began in space group R-3c with 22 atoms in the primitive cell, and didn't keep that symmetry."]}, "run_times": {"this_property": ["r²SCAN+U single point, 15 runs (spin-polarised): from 26 s (44 atoms, 36 k-points) to 2.2 min (88 atoms, 24 k-points) on 16 vCPUs, summing to 18 min.", "UppASD, classical Heisenberg Monte Carlo temperature scan with the model's ground state (4 spins and 28 couplings per cell, supercells of some thousands of spins): 22 s on 16 vCPUs (AMD EPYC).", "Together these used 5.0 vCPU-hours."]}}